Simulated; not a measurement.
{"formula": "Cu5Mn2O10", "space_group": "P-1", "property": "Bader charges", "method": {"name": "r²SCAN+U (U = 3 eV on Cu and 1.7 eV on Mn), with Bader's analysis of the density", "program": "our DFT code", "known_error": "In our tests on over 100 crystals, our DFT code's and VASP's mean charges of an element differed by 0.01 e in the median, and by about 0.3 e at most, in perchlorates, where our DFT code's match a calculation with all the electrons."}, "notes": ["Sites are numbered by element in the order of the structure's list, and are given only where an element's atoms differ by 0.05 e or more.", "A Bader charge is not an oxidation state: in a salt it's usually smaller, and in an alloy it also counts how the atoms share the space.", "Our own script averages the atoms' charges, and gives any maximum of the density on a bond between two like atoms of a non-metal or metalloid to those atoms.", "The remaining notes are on the crystal's structure and ground state.", "In our tests on ten oxides and oxychlorides of divalent Cu, the gap in r²SCAN with a U missed measured ones by 0.4 eV on average, and was from 1.0 too narrow to 0.4 too wide.", "r²SCAN+U can choose the wrong magnetic order, or give one to a crystal that really has none.", "Where Cu is beyond divalent, the gap and the moments can be false: r²SCAN with a U gave both to LaCuO₃, whose films are paramagnetic metals (Wang et al., arXiv:2504.07369, 2025)."], "structure": {"cell": {"a": 5.239, "b": 5.303, "c": 7.746, "alpha": 91.37, "beta": 97.51, "gamma": 110.73}, "sites": [["Cu", "1a", 0, 0, 0], ["Cu", "2i", 0.2417, 0.1235, 0.6442], ["Cu", "2i", 0.4259, 0.7269, 0.9274], ["Mn", "2i", 0.1401, 0.4486, 0.2931], ["O", "2i", 0.1221, 0.1644, 0.3985], ["O", "2i", 0.1596, 0.4953, 0.742], ["O", "2i", 0.2341, 0.3825, 0.094], ["O", "2i", 0.3086, 0.0344, 0.8845], ["O", "2i", 0.3836, 0.7233, 0.3887]], "relaxed_in": "r²SCAN+U (U = 3 eV on Cu and 1.7 eV on Mn)", "starting_structure": "a calculated one from the Open Quantum Materials Database"}, "values": {"mean_charges_e": {"Cu": 1.22, "Mn": 1.98, "O": -1.01}, "charges_of_unlike_sites_e": {"Cu1": 1.14, "Cu2": 1.27, "Cu3": 1.2, "O1": -1.0, "O2": -0.99, "O3": -1.05, "O4": -1.11, "O5": -0.88}, "mean_basin_volumes_Å3": {"Cu": 10.6, "Mn": 7.6, "O": 13.1}}, "ground_state": {"method": "r²SCAN+U", "program": "our DFT code", "energy_above_hull_meV_per_atom": 152, "magnetic_order": "antiferromagnetic"}, "run_times": {"this_property": ["Our DFT code, r²SCAN+U single point with Bader charges (34 atoms, 112 k-points, spin-polarised): 2.0 min on 16 vCPUs (AMD EPYC)."]}}